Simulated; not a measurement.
{"formula": "VFe4AlSi2", "space_group": "R-3m", "property": "surface energy and band edges", "of": {"face": "(1 1 -2 0)", "termination": "VFe4AlSi2, with VFe4AlSi2 at 1.96 Å beneath it as cut"}, "method": {"name": "r²SCAN on a slab, with HSE06 for the band edges that are marked so", "program": "dft", "known_error": "In our tests on ten faces, ionisation energies were on average 0.4 eV off in HSE06 and 0.8 in r²SCAN, and up to 1.1 and 1.7 too low (MgO), and seven faces' affinities 0.3 and 0.4 eV off on average, and up to 0.9 and 1.2; the surface energy is untested."}, "notes": ["The slab has no spin, so any moment that Fe would take up at the face is left out.", "The band edges given are the crystal's own.", "The surface stress is rough: in our test on one face of a metal, it went from 0.8 to 1.9 N/m with the mesh and the thickness.", "The slab is bare and stoichiometric. A learned potential (PET-OMat) chose its cut and starting positions, from which r²SCAN relaxed it, with its middle held. A reconstruction may have been missed.", "The remaining notes are on the crystal's structure and ground state.", "In an intermetallic compound, boride, carbide or silicide of a transition metal, the gap in r²SCAN can be too wide as well as too narrow."], "caution": "Some of these results are doubtful; see the notes after them.", "structure": {"cell": {"a": 3.92, "c": 19.24}, "sites": [["V", "3a", 0, 0, 0], ["Fe", "6c", 0, 0, 0.1236], ["Fe", "6c", 0, 0, 0.3732], ["Al", "3b", 0, 0, 0.5], ["Si", "6c", 0, 0, 0.2486]], "relaxed_in": "r²SCAN", "starting_structure": "a guess, made by putting other elements into another crystal's structure, and relaxing or resizing it with learned potentials", "slab": {"atoms": 72, "thickness_A": 17.6, "surface_cell": {"a": 6.79, "b": 6.8, "gamma": 70.6}}}, "values": {"surface_energy_J_per_m2": 2.89, "ionisation_energy_eV": 4.79, "electron_affinity_eV": 4.11, "ionisation_energy_hse06_eV": 4.8, "electron_affinity_hse06_eV": 3.38, "work_function_eV": 4.86, "gap_at_face_eV": 0.0, "tensile_surface_stress_averaged_over_directions_N_per_m": 3.6, "outer_atoms_move_out_from_slab_middle_A": {"Fe": -0.05, "Si": 0.01, "V": 0.0, "Al": 0.14}}, "ground_state": {"method": "r²SCAN", "program": "dft", "energy_above_hull_meV_per_atom": 0, "magnetic_order": "none"}, "notes_on_the_results": {"notes": ["The face has states of its own at the Fermi level. Moments or a larger reconstruction could open a gap and lower the energy.", "HSE06 was run on a mesh that is coarse for a slab with no gap, so its band edges are less sure.", "The cut breaks 18.4 Fe–Si (2.38 to 2.42 Å), 9.2 Al–Si (2.76 Å), 9.2 Fe–Al (2.41 Å), 9.2 V–Fe (2.39 Å) and 9.2 V–Si (2.79 Å) bonds per nm², besides 18.4 Fe–Fe (2.73 to 2.81 Å) contacts, for the two new faces together."]}, "run_times": {"this_property": ["The learned potential PET-OMat, first guess at the structure, which DFT may not use (8 atoms): 11 s on 4 vCPUs (Intel Xeon).", "The learned potential PET-OMat, screening and relaxations of candidate slabs, 3 runs (at most 128 atoms): from 29 s (1 face) to 4.6 min (15 faces) on 16 vCPUs (AMD EPYC), summing to 6.2 min.", "r²SCAN relaxation in a fixed cell, 14 runs (cell with vacuum): from 12 s (16 atoms, 100 k-points, 4 steps) to 3.7 min (96 atoms, 30 k-points, 4 steps) on 16 vCPUs, summing to 21 min.", "r²SCAN relaxation in a fixed cell (16 atoms, 36 k-points, cell with vacuum, 6 steps): 14 s on 4 vCPUs (AMD EPYC).", "r²SCAN single point, 19 runs: from 14 s (16 atoms, 240 k-points) to 3.7 min (48 atoms, 112 k-points, cell with vacuum) on 16 vCPUs, summing to 32 min.", "r²SCAN single point, 10 runs: from 9 s (16 atoms, 36 k-points, cell with vacuum) to 53 s (16 atoms, 196 k-points, cell with vacuum) on 4 vCPUs, summing to 4.8 min.", "HSE06 single point with band energies (8 atoms, 196 k-points, bands at 1 k-point): 12 s on 16 vCPUs (Intel Xeon).", "r²SCAN single point with band energies, 2 runs (8 atoms, bands at 1 k-point): 3 s (196 k-points) and 4 s (256 k-points) on 4 vCPUs (AMD EPYC).", "r²SCAN single point with band energies (96 atoms, 56 k-points, bands at 20 k-points, cell with vacuum): 7.8 min on 16 vCPUs (Intel Xeon).", "HSE06 single point, 5 runs (cell with vacuum): from 24 s (16 atoms, 36 k-points) to 10 min (64 atoms, 9 k-points) on 16 vCPUs, summing to 23 min.", "Together these used 24 vCPU-hours.", "These runs were for 5 cuts of its faces together."]}}